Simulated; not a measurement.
{"property": "the formation energy and dipole of a step, from a vicinal face", "crystal": "fcc Cu", "terrace": "(110)", "step": "the step along [001]", "vicinal_face": "(650)", "PBEsol_sizes_ang": {"terraces' width": 13.88, "step's period": 3.57, "step's height": 1.26}, "series": ["The step along [001] on Cu(110), by the terraces' width", "The step along [001] between (110) terraces, on the (650) faces of fcc crystals, by the crystal"], "method": "Plane-wave PAW DFT in VASP 6.6.1, in r²SCAN+rVV10, PBEsol, RPBE and LDA, with the dataset Cu (made for PBE), a cutoff of 400 eV and 0.3 eV of first-order Methfessel–Paxton smearing, from which the energies are extrapolated to none. In rVV10, b is 11.95. PBEsol relaxed the atoms, keeping their symmetry, until no force passed 0.007 eV/Å, with rough real-space projectors and 16 k-points in the whole zone. Each method's energy is a single point on that structure, stretched to the method's own bulk lattice, on 80 k-points in PBEsol and as dense a mesh in the others. Each slab's energy includes a small correction for the truncation of its Ewald sum. The runs have no spin. There is no spin–orbit, zero-point or thermal term. No reconstruction was tried, though some real faces and edges have one.", "definitions": "A vicinal face is a regular staircase of terraces and steps, each one layer high. The step's energy is the face's energy less that of its terraces, for each period or length of step, so it includes the steps' interaction at this spacing. The terraces' part is read from a straight line through the energies of relaxed flat slabs of 6 to 21 layers, whose single points have 1188 k-points, at as many Cu atoms for the area projected on the terrace. That fit, and the mean that gives the terrace's work function, weight the thicker slabs more. The dipole is the fall in the work function from the flat terrace's, times the face's area for each period of step and the vacuum's permittivity, and is positive with its positive end outward. Each slab was cut from the bulk crystal with a centre of inversion, so that its two faces are alike, and no atom is held. Lengths are in Å, and atoms are listed from the outermost in. Neighbours are those within 3.03 Å as cut. An atom's move and the mean change in its distances to them are from the slab as cut. Its d centre is the mean energy of its filled d states, relative to the Fermi level.", "known_errors": "This method missed our check against 13 measured step energies, some of which are free energies at high temperature. r²SCAN+rVV10's median error was 17% (PBEsol 11%, LDA 14%, RPBE 41%), within our mark of 20%, but only 61% of clearly different pairs came in the right order, where we asked for 80%. Its eight values on Cu, Ag, Pt and Pb were all within 20%, and two on TiN(100) within 31%. On Nb(110) it was five times the measured value, whose surface probably held oxygen. Its dipoles were 28% under the measured one on Cu(111), and 76% under on Pt(111). In PBEsol tests, steps' energies on Cu(111), Cu(100), Ru(0001), Mo(110) and Ir(111) stayed within ±1.5% in slabs 16 to 24 Å thick. Al's were up to 17% higher at 18 Å than at 24 Å with a denser k-mesh and wider smearing, and their dipoles were up to 3.5 times as large, or of the other sign. From 24 to 36 Å, four of Al's then stayed within ±3%, though their dipoles still moved by 10 to 28%. One on Ir(110) varied by ±9% from 18 to 30 Å, one on Pb(100) by ±10% from 18 to 24 Å, and one on Pb(111) by ±13% from 18 to 36 Å. On wide terraces of Cu and Ag, a k-mesh 1.7 times as dense each way moved them by 1 to 3%. Relaxing in each method moved those on Cu, Ru, Mo and TiN(100) by at most 0.5%. None of 13 steps found a lower structure when shaken in a cell twice as long.", "step_energy_meV_per_period": {"r²SCAN+rVV10": 175, "PBEsol": 164, "RPBE": 120, "LDA": 175}, "step_energy_meV_per_ang": {"r²SCAN+rVV10": 49.1, "PBEsol": 45.9, "RPBE": 32.6, "LDA": 49.5}, "agreement": "The methods agree on its sign, and their range is 35% of their mean.", "changes_in_PBEsol's_energy_per_period_in_numerical_checks": {"a slab about 13 Å thick in place of 18": "-12 meV (7%)", "a k-mesh about 1.25 times as coarse each way": "+7 meV (5%)", "the two flat slabs of the nearest thicknesses in place of the line through all": "-1 meV (1%)"}, "vicinal_face's_surface_energy_J_per_m2": {"r²SCAN+rVV10": 2.137, "PBEsol": 1.934, "RPBE": 1.332, "LDA": 2.125}, "vicinal_face's_work_function_eV": {"r²SCAN+rVV10": 4.46, "PBEsol": 4.49, "RPBE": 4.18, "LDA": 4.75}, "step_dipole_debye_per_period": {"r²SCAN+rVV10": 0.0, "PBEsol": 0.002, "RPBE": 0.006, "LDA": 0.001}, "change_in_PBEsol's_dipole_on_the_thinner_slab": "+0.009 debye", "in_PBEsol": {"missing_neighbours_per_period_beyond_the_terraces'": 1.0, "estimate_from_the_terrace's_energy_and_square_roots_of_neighbour_counts_meV_per_period": 195, "fall_in_the_step's_energy_by_relaxation_meV_per_period": 6, "slab": {"face": "(650)", "atoms": {"Cu": 78}, "thickness_in_the_terrace's_layers": 14.2, "cell_ang": [[3.57, 0.0, 0.0], [1.785, 13.939, 0.0], [0.0, 0.0, 29.6]], "upper_face's_atoms_that_lack_neighbours": ["Cu at 3.57 13.12 23.45; 6 neighbours; moved by +0.00 -0.02 -0.15; bonds -2.7%; d centre -2.30 eV", "Cu at 3.57 10.63 23.26; 7 neighbours; moved by +0.00 +0.00 -0.11; bonds -1.9%; d centre -2.38 eV", "Cu at 3.57 8.12 23.05; 7 neighbours; moved by +0.00 +0.01 -0.09; bonds -1.8%; d centre -2.37 eV", "Cu at 3.57 5.61 22.84; 7 neighbours; moved by +0.00 +0.01 -0.07; bonds -1.8%; d centre -2.37 eV", "Cu at 3.57 3.10 22.63; 7 neighbours; moved by +0.00 +0.01 -0.06; bonds -1.7%; d centre -2.36 eV", "Cu at 3.57 0.58 22.45; 9 neighbours; moved by +0.00 +0.01 -0.01; bonds -0.7%; d centre -2.58 eV", "Cu at 1.78 11.99 22.23; 11 neighbours; moved by +0.00 +0.00 +0.00; bonds -0.6%; d centre -2.83 eV", "Cu at 1.78 9.48 22.01; 11 neighbours; moved by +0.00 -0.01 +0.01; bonds -0.4%; d centre -2.82 eV", "Cu at 1.78 6.97 21.81; 11 neighbours; moved by +0.00 +0.00 +0.04; bonds -0.4%; d centre -2.81 eV", "Cu at 1.78 4.45 21.60; 11 neighbours; moved by +0.00 +0.00 +0.06; bonds -0.4%; d centre -2.80 eV", "Cu at 1.78 1.94 21.38; 11 neighbours; moved by +0.00 +0.00 +0.07; bonds -0.1%; d centre -2.80 eV"]}}, "terrace's_surface_energy_J_per_m2": {"r²SCAN+rVV10": 2.089, "PBEsol": 1.889, "RPBE": 1.301, "LDA": 2.076}, "terrace's_work_function_eV": {"r²SCAN+rVV10": 4.46, "PBEsol": 4.49, "RPBE": 4.19, "LDA": 4.75}, "bulk_lattices_ang": {"r²SCAN+rVV10": {"a": 3.571}, "PBEsol": {"a": 3.57}, "RPBE": {"a": 3.677}, "LDA": {"a": 3.528}}, "doubts": ["Some of these results are doubtful; see the notes after them."], "notes_on_the_results": {"doubts": ["The thinner slab moves PBEsol's dipole of 0.002 debye by 0.009, so the dipoles are only rough."]}, "run_times": ["r²SCAN+rVV10 fit of a bulk lattice, in VASP (1 atoms): 269 s on 16 vCPUs (AMD EPYC).", "PBEsol fit of a bulk lattice, in VASP (1 atoms): 50 s on 16 vCPUs (AMD EPYC).", "RPBE fit of a bulk lattice, in VASP (1 atoms): 55 s on 16 vCPUs (AMD EPYC).", "LDA fit of a bulk lattice, in VASP (1 atoms): 34 s on 16 vCPUs (AMD EPYC).", "PBEsol relaxation of a slab, in VASP, 2 runs (57 to 78 atoms): 774 to 3,265 s each on 32 vCPUs (AMD EPYC).", "r²SCAN+rVV10 single point of a slab, in VASP (78 atoms): 6,441 s on 32 vCPUs (AMD EPYC).", "PBEsol relaxation of a slab, in VASP, 16 runs (6 to 21 atoms): 163 to 4,644 s each on 16 vCPUs (AMD EPYC, Intel Xeon).", "r²SCAN+rVV10 single point of a slab, in VASP, 16 runs (6 to 21 atoms): 449 to 6,223 s each on 16 vCPUs (AMD EPYC, Intel Xeon).", "PBEsol single point of a slab, in VASP, 3 runs (57 to 78 atoms): 1,761 to 5,432 s each on 32 vCPUs (AMD EPYC).", "PBEsol single point of a slab, in VASP, 16 runs (6 to 21 atoms): 169 to 3,478 s each on 16 vCPUs (AMD EPYC, Intel Xeon).", "RPBE single point of a slab, in VASP (78 atoms): 4,256 s on 32 vCPUs (Intel Xeon).", "RPBE single point of a slab, in VASP, 16 runs (6 to 21 atoms): 142 to 3,280 s each on 16 vCPUs (AMD EPYC, Intel Xeon).", "LDA single point of a slab, in VASP (78 atoms): 3,198 s on 32 vCPUs (AMD EPYC).", "LDA single point of a slab, in VASP, 16 runs (6 to 21 atoms): 107 to 4,640 s each on 16 vCPUs (AMD EPYC, Intel Xeon)."]}